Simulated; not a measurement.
{"formula": "SrLa4Bi5", "space_group": "Immm", "property": "Bader charges", "method": {"name": "r²SCAN+rVV10, with Bader's analysis of the density", "program": "our DFT code", "known_error": "In our tests on over 100 crystals, our DFT code's and VASP's mean charges of an element differed by 0.01 e in the median, and by about 0.3 e at most, in perchlorates, where our DFT code's match a calculation with all the electrons."}, "notes": ["Sites are numbered by element in the order of the structure's list, and are given only where an element's atoms differ by 0.05 e or more.", "A Bader charge is not an oxidation state: in a salt it's usually smaller, and in an alloy it also counts how the atoms share the space.", "Our own script averages the atoms' charges, and gives any maximum of the density on a bond between two like atoms of a non-metal or metalloid to those atoms.", "Electrons between the atoms, as in an electride, count as an atom's unless the density has a maximum there.", "The values leave out spin–orbit coupling."], "structure": {"cell": {"a": 4.7, "b": 6.649, "c": 23.575}, "sites": [["Sr", "2a", 0, 0, 0], ["La", "4i", 0, 0, 0.2006], ["La", "4i", 0, 0, 0.4013], ["Bi", "2d", 0.5, 0, 0.5], ["Bi", "4j", 0.5, 0, 0.1045], ["Bi", "4j", 0.5, 0, 0.301]], "relaxed_in": "r²SCAN+rVV10", "starting_structure": "a calculated one from the Alexandria database"}, "values": {"mean_charges_e": {"Sr": 1.38, "La": 1.55, "Bi": -1.51}, "charges_of_unlike_sites_e": {"Bi1": -1.57, "Bi2": -1.52, "Bi3": -1.48}, "mean_basin_volumes_Å3": {"Sr": 21.1, "La": 25.4, "Bi": 49.1}}, "ground_state": {"method": "r²SCAN+rVV10", "program": "our DFT code", "energy_above_hull_meV_per_atom": 44, "magnetic_order": "none"}, "notes_on_the_results": {"notes": ["The remaining notes are on the crystal's structure and ground state.", "Spin–orbit coupling takes the ground state's density of states at the Fermi level from 0.46 to 0.30 per eV per atom."]}, "run_times": {"this_property": ["Our DFT code, r²SCAN+rVV10 single point with Bader charges (10 atoms, 288 k-points): 21 s on 16 vCPUs (AMD EPYC)."]}}